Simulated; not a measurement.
{"about": "The threshold displacement energy is the least kinetic energy that one atom of a crystal has to be given for a defect to be left behind. It decides which ions and electrons damage the crystal in plasma etching, ion implantation and electron microscopy, and it depends strongly on the direction of the kick. This record gathers one atom's thresholds in all the directions that were calculated, each of which has a record of its own. Simulators of implantation and radiation damage take the mean over directions. The damage may be among any of the crystal's elements, and not only the struck one.", "case": "C, bonded to 4 Si, in SiC (zinc blende structure)", "method": "Born–Oppenheimer molecular dynamics in r²SCAN, in VASP (plane waves to 400 eV, the PAW files Si_GW, C_GW_new, the Γ point alone, no spin, and Gaussian smearing of 0.1 eV), in a cell of 184 atoms at the lattice constants of r²SCAN. One atom of the relaxed crystal is given the kick, and our own velocity Verlet integrator moves the atoms on VASP's forces. Friction on the half of the atoms that lie farthest from the kick stands in for the rest of the crystal. A trajectory ends once every atom is back on a site of its own element, though not necessarily its first one, or once the damage has stopped changing. What is left is then relaxed, and counts as damage if an atom is still out of place and the cell lies over 0.5 eV above the perfect one. The kick is raised in strides of 20%, or more while no atom gets far, and the first stride that leaves damage is halved. Where an atom first went over 1.8 bonds and came back, at under two thirds of the threshold, the kicks 9.5% on either side are tried too.", "limits": "The nuclei are classical and start at rest, with no thermal or zero-point motion, which would blur the threshold. The electrons stay in their lowest state without spin, so excited states and doping play no part. The cell as a whole is neutral, though a vacancy and an interstitial in it can take opposite charges. Damage counts as lasting if it's still there at the end, however small the barrier to its healing, so much of it may not survive at room temperature. A stronger kick doesn't always leave more damage, and a narrow window of damage can be missed between the kicks that were tried, or below them.", "tests_of_the_method": "The cell's size, the friction and the rules for ending a trajectory were tested without DFT, on 180 thresholds in eight classical models of Si, diamond, SiC, GaN, CdTe, quartz and MgO, against longer runs in cells of about 4,000 atoms with no friction, and with the damage relaxed in both. Of the thresholds for any damage, 60% were the same and 86% within 20%, but 8% differed by over a factor of 1.5, and those for a vacancy and an interstitial did about as well. In the same models a search in steps of 9.5% found a lower window of damage in a tenth of the cases, a median 30% lower. The PAW files' errors at short range are from two free atoms' energy in r²SCAN, in VASP at 400 eV, less that with all electrons, in PySCF. Of 24 relaxed vacancy–interstitial pairs that were drawn at random (in Al2O3, AlN, GaAs, Ge, MgO, Si3N4, SiC, SiGe, SiO2), and run for 0.5 ps at about 250 K, 24 lasted. ", "lab_check": "In tetrahedral semiconductors this method passed its check against measurements. It sets r²SCAN's least threshold for a vacancy and an interstitial, over 10 to 16 directions, against one study's least threshold for each atom, as measured by irradiation with electrons: Si in Si, 10.4 against 12.9 eV (−19%, Loferski and Rappaport, Phys. Rev. 111, 432 (1958)); Ge in Ge, 9.52 against 14.5 eV (−34%, Loferski and Rappaport, Phys. Rev. 111, 432 (1958)); C in diamond, 31.1 against 35 eV (−11%, Phys. Rev. B 14, 3690 (1976)); C in SiC (3C), 18 against 21 eV (−14%, Limoge, C. R. Physique 9, 370 (2008)); As in GaAs, 10.4 against 10 eV (+4%, Barry et al., IEEE Trans. Nucl. Sci. 37, 1726 (1990)); P in InP, 10.4 against 8 eV (+30%, Massarani and Bourgoin, Phys. Rev. B 34, 2470 (1986)); Ga in GaN, 23.7 against 19 eV (+25%, IEEE Trans. Nucl. Sci. (2002)). The median error is 19%, against a pass mark of 25%. Of the 13 pairs whose measured values differ by a factor of 1.5 or more, 11 are in the right order, against a mark of 80%, and the error in their log ratios is 32% of those ratios' size, against a mark of 50%. Our rule for an empty site was changed after InP's first results had been seen. That is 7 of the 14 atoms that were planned, and the rest were left out for their cost and their little use in chips. Indium in InP wasn't among them, as its two measurements disagree (3 to 4 eV, and 6.7), but our 10.4 eV is at least 55% over both, and with 6.7 the pairs' order would just miss its mark. Our damage may be among any element and has to last only a picosecond or less, whereas a measurement is put down to one element, and sees only defects that last far longer.", "crystal_in_r²SCAN": {"name": "SiC (zinc blende structure)", "axes_in_which_directions_are_indexed_Å": {"a": [4.356, 0.0, 0.0], "b": [0.0, 4.356, 0.0], "c": [0.0, 0.0, 4.356]}, "volume_per_atom_Å³": 10.33, "masses_Da": {"Si": 28.08, "C": 12.01}, "shortest_distance_between_the_supercell's_images_Å": 13.4, "the_struck_atom's_bonds_Å": {"Si": [1.89, 1.89, 1.89, 1.89]}, "the_struck_atom's_Bader_charge": -2.74, "mean_Bader_charges": {"Si": 2.74, "C": -2.74}}, "threshold_in_r²SCAN_for_any_lasting_damage": {"least_found": {"eV": 18.0, "direction": "about 3° off [1 0 0], 52° from pointing at a bonded neighbour"}, "mean_over_random_directions": {"eV": 32.0, "standard_error_eV": 6.0, "standard_error_as_percent": 19, "directions": 6}}, "threshold_in_r²SCAN_for_a_vacancy_and_an_interstitial": {"least_found": {"eV": 18.0, "direction": "about 3° off [1 0 0], 52° from pointing at a bonded neighbour"}, "mean_over_random_directions": {"eV": 36.1, "standard_error_eV": 8.8, "standard_error_as_percent": 24, "directions": 6}}, "by_direction_in_r²SCAN": [{"direction": "about 3° off [1 0 0], 52° from pointing at a bonded neighbour", "unit_vector": [0.999, 0.005, -0.052], "for_any_lasting_damage_eV": 18.0, "for_a_vacancy_and_an_interstitial_eV": 18.0}, {"direction": "about 3° off [1 1 1], 68° from pointing at a bonded neighbour", "unit_vector": [0.613, 0.577, 0.539], "for_any_lasting_damage_eV": 19.7, "for_a_vacancy_and_an_interstitial_eV": 21.6}, {"direction": "about 3° off [−1 −1 −1], 3° from pointing at a bonded neighbour", "unit_vector": [-0.535, -0.607, -0.587], "for_any_lasting_damage_eV": 44.8, "for_a_vacancy_and_an_interstitial_eV": 44.8, "note": "The site that is emptied is one of Si."}, {"direction": "about 3° off [1 1 0], 33° from pointing at a bonded neighbour", "unit_vector": [0.73, 0.683, -0.04], "for_any_lasting_damage_eV": 23.7, "for_a_vacancy_and_an_interstitial_eV": 26.0, "doubts": ["Some of these results are doubtful; see the notes after them."], "notes_on_the_results": {"doubts": ["At 24.8 eV a site of C is filled only by an atom of Si that is 0.60 bonds from it, and could also be called empty, so the threshold for a vacancy may rest on our rule for an empty site."]}}, {"direction": "random direction 1, along [−0.2 −1 −0.57], 29° from pointing at a bonded neighbour", "unit_vector": [-0.171, -0.856, -0.489], "for_any_lasting_damage_eV": 59.0, "for_a_vacancy_and_an_interstitial_eV": 77.5, "note": "In this direction the damage was watched three times as long as in others, since that of one kick had healed, or seemed to change, after the usual time.", "notes_on_the_results": {"doubts": ["The damage at 61.6 eV lies in a narrow window, since the next stronger kick that was tried, 74.0 eV, left none."]}}, {"direction": "random direction 2, along [−0.08 −1 −0.75], 33° from pointing at a bonded neighbour", "unit_vector": [-0.061, -0.8, -0.597], "for_any_lasting_damage_eV": 28.4, "for_a_vacancy_and_an_interstitial_eV": 34.2, "notes_on_the_results": {"doubts": ["The damage at 29.7 eV lies in a narrow window, since the next stronger kick that was tried, 32.6 eV, left none."]}}, {"direction": "random direction 3, along [0.32 −0.48 1], 26° from pointing at a bonded neighbour", "unit_vector": [0.275, -0.418, 0.866], "for_any_lasting_damage_eV": 37.4, "for_a_vacancy_and_an_interstitial_eV": 37.4}, {"direction": "random direction 4, along [1 0.08 0.09], 55° from pointing at a bonded neighbour", "unit_vector": [0.992, 0.084, 0.091], "for_any_lasting_damage_eV": 21.6, "for_a_vacancy_and_an_interstitial_eV": 21.6}, {"direction": "random direction 5, along [0.75 0.4 1], 54° from pointing at a bonded neighbour", "unit_vector": [0.57, 0.306, 0.762], "for_any_lasting_damage_eV": 26.0, "for_a_vacancy_and_an_interstitial_eV": 26.0}, {"direction": "random direction 6, along [0.17 −1 0.01], 48° from pointing at a bonded neighbour", "unit_vector": [0.166, -0.986, 0.014], "for_any_lasting_damage_eV": 19.7, "for_a_vacancy_and_an_interstitial_eV": 19.7}], "structures": {"about": "Lengths are in Å, positions are Cartesian, and atoms are counted from 0.", "primitive_cell": {"symbols": ["Si", "C"], "cell": [[0.0, 2.178, 2.178], [2.178, 0.0, 2.178], [2.178, 2.178, 0.0]], "positions": [[4.3559, 4.3559, 4.3559], [1.089, 1.089, 1.089]]}, "struck_atom_of_the_primitive_cell": 1, "supercell_in_primitive_vectors": [[5, -2, -3], [3, 3, -2], [4, -2, 2]], "struck_atom_of_the_supercell": {"number": 1, "starts_at": [1.089, 1.089, 1.089]}}, "run_times": ["a leg of a r²SCAN trajectory in VASP, 178 runs (184 atoms): 339 to 3,749 s each on 32 vCPUs (AMD EPYC, Intel Xeon).", "r²SCAN relaxation after a trajectory, in VASP, 22 runs (184 atoms): 418 to 1,260 s each on 32 vCPUs (AMD EPYC, Intel Xeon)."]}